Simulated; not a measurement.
{"subject": "Segregation of Cu in place of Mo to the coincidence interface of tetragonal MoSi2(110) with Si-terminated 3C-SiC(111)", "series": ["Guests in place of Mo at the coincidence interface of tetragonal MoSi2(110) with Si-terminated 3C-SiC(111), in which the guest changes", "Cu in place of Mo at the interfaces of MoSi2 (C11b), in which the other material or the faces that meet changes"], "method": "Plane-wave PAW r²SCAN, at a cutoff of 450 eV, with no spin–orbit coupling, zero-point energy or entropy. The periodic cell has 144 sites and one guest for every 0.71 nm² of the interface, 9.0 Å from its images. Its size is fixed, and its second interface, whose atoms are held, is 13.5 Å away across the MoSi2. The learned potential PET-MAD proposed forms at the interface from 41 starts. r²SCAN relaxed 7 of those forms, mostly the likeliest to be lowest. The perfect crystal, in a cell of 81 sites, was searched likewise. Throughout, the perfect crystal included, the guest replaces one Mo atom. It may prefer another sort of site, which isn't compared here. A guest beside a vacancy wasn't tried, and a large one may lie lower there. Nor was it tried on the sites of the SiC or inside that, where it may lie lower. Relaxations ran to 0.015 eV/Å, looser than the program's default, on 6 k-points with a Gaussian smearing of 0.25 eV. Each energy is a single point on 35 k-points, at a smearing of 0.15 eV, with a search for lower electronic states, extrapolated to no smearing. In those the program solves a few k-points and interpolates to the rest, which isn't its default, and the search's trials take a coarser mesh. The other cells' meshes are about as dense. The other methods are such single points on r²SCAN's lowest structures, scaled to their own volume of MoSi2: PBEsol (390 eV, lengths × 0.9978) and RPBE (390 eV, lengths × 1.0101). Neighbours are an element's atoms up to 1.25 times as far as its nearest. A segregation energy is a form's energy less that of the guest's lowest form in the perfect crystal, so a negative one means that the interface binds it. The perfect crystal's lowest form was also relaxed in r²SCAN in a cell of 432 sites. That changes its lowest energy by -0.04 eV in r²SCAN, -0.04 eV in PBEsol and -0.03 eV in RPBE, and the segregation energies count from there. Whether the guest would dissolve or precipitate isn't tested.", "known_errors": "In our tests on 6 cases at interfaces, twice the area moved the lowest segregation energy by 0.04 eV on average (8% of the mean size, and at most 0.11 eV), and the change in the work of separation by 0.07 eV on average (8% of the mean size, and at most 0.18 eV). Harder searches on other potentials found a form over 0.05 eV lower, in the bulk or at the interface, in none of 20 random cases, and on the faces in 4 of 20. None of those tests had a compound wire or SiO2. In MoSi2 and WSi2 a defect's energy can converge slowly with the cell's size. So a weak binding's sign may differ at a lower coverage. ", "lab_check": "Too few measurements could be compared to pass or fail our segregation energies at interfaces. Against the only one, a loosely measured enthalpy at Al's interface with Al₂O₃, r²SCAN bound the guest too weakly, by 57% of the measured size.", "clean_interface": {"method": "r²SCAN", "surface_cells_of_wire_and_partner": [4, 9], "angle_between_their_shortest_lattice_vectors_deg": 0.1, "wire_strain_percent": 0, "partner_principal_strains_percent": [-2.0, -2.3], "wire_thickness_A": 13.5, "partner_thickness_A": 10.5, "wire_atoms_in_a_full_layer": 12, "wire_atoms_added_at_the_interface": 0, "wires_outer_layers": [{"atoms": 12, "spacing_from_the_partners_first_layer_A": 2.42}], "pairs_across_the_interface": {"Mo-C": {"shortest_A": 3.04}, "Mo-Si": {"shortest_A": 2.52, "within_3.18_A": {"pairs_per_nm2": 9.9, "mean_A": 2.78}}, "Si-C": {"shortest_A": 3.09}, "Si-Si": {"shortest_A": 2.34, "within_2.66_A": {"pairs_per_nm2": 2.8, "mean_A": 2.4}}}, "work_of_separation_J_m2": 3.28, "work_of_parting_one_layer_within_the_wire_J_m2": 4.05, "found_by": "learned potentials' searches over translations and the number of the wire's formula units, with the lowest forms relaxed in r²SCAN. The orientation and termination were chosen, and the interface was kept sharp."}, "in_the_perfect_crystal": [{"form": "in place of Mo", "r²SCAN": {"site_without_the_guest": {"neighbours": "10 Si at a mean 2.60 Å and 4 Mo at a mean 3.20 Å", "Voronoi_volume_A3": 13.3}, "guest_to_neighbours_A": {"Si": [2.61, 2.61, 2.62, 2.62, 2.62, 2.62, 2.62, 2.62, 2.65, 2.65], "Mo": [3.22, 3.22, 3.23, 3.23]}, "guest_Voronoi_volume_A3": 13.6, "largest_move_of_the_host_A": 0.03, "guest_Bader_charge_e": 0.01}}], "at_the_interface": [{"form": "in place of Mo, 1.1 Å from the plane (the roomiest site)", "such_places_per_nm2": 1.41, "r²SCAN": {"site_without_the_guest": {"neighbours": "11 Si at a mean 2.73 Å, 1 C at a mean 3.04 Å and 2 Mo at a mean 3.26 Å", "Voronoi_volume_A3": 14.5}, "guest_off_that_site_A": 0.44, "guest_to_neighbours_A": {"Si": [2.39, 2.41, 2.59, 2.61, 2.66, 2.69, 2.78, 2.79], "Mo": [2.95, 2.97]}, "guest_Voronoi_volume_A3": 14.6, "largest_move_of_the_host_A": 0.21, "guest_Bader_charge_e": -0.16, "segregation_energy_eV": -2.15}}, {"form": "in place of Mo, 1.3 Å from the plane", "such_places_per_nm2": 1.41, "r²SCAN": {"site_without_the_guest": {"neighbours": "10 Si at a mean 2.64 Å, 2 Mo at a mean 3.17 Å and 3 C at a mean 3.68 Å", "Voronoi_volume_A3": 13.8}, "guest_to_neighbours_A": {"Si": [2.47, 2.48, 2.55, 2.55, 2.58, 2.65, 2.69, 2.82, 2.86], "Mo": [2.99, 3.19], "C": [3.41, 3.83, 4.03]}, "guest_Voronoi_volume_A3": 14.3, "largest_move_of_the_host_A": 0.18, "guest_Bader_charge_e": -0.18, "segregation_energy_eV": -1.91}}, {"form": "in place of Mo, 1.2 Å from the plane", "such_places_per_nm2": 1.41, "r²SCAN": {"site_without_the_guest": {"neighbours": "10 Si at a mean 2.64 Å, 2 Mo at a mean 3.16 Å and 4 C at a mean 3.79 Å", "Voronoi_volume_A3": 13.9}, "guest_to_neighbours_A": {"Si": [2.45, 2.56, 2.58, 2.58, 2.59, 2.69, 2.73, 2.83, 2.86], "Mo": [2.97, 3.07]}, "guest_Voronoi_volume_A3": 14.6, "largest_move_of_the_host_A": 0.23, "guest_Bader_charge_e": -0.19, "segregation_energy_eV": -1.91}}, {"form": "in place of Mo, 1.4 Å from the plane", "such_places_per_nm2": 1.41, "r²SCAN": {"site_without_the_guest": {"neighbours": "9 Si at a mean 2.55 Å and 2 Mo at a mean 3.09 Å", "Voronoi_volume_A3": 13.2}, "guest_to_neighbours_A": {"Si": [2.53, 2.53, 2.53, 2.54, 2.56, 2.59, 2.64, 2.74, 2.99], "Mo": [3.01, 3.24]}, "guest_Voronoi_volume_A3": 14.3, "largest_move_of_the_host_A": 0.46, "guest_Bader_charge_e": -0.29, "segregation_energy_eV": -1.41}}, {"form": "in place of Mo, 3.5 Å from the plane", "such_places_per_nm2": 1.41, "r²SCAN": {"site_without_the_guest": {"neighbours": "10 Si at a mean 2.61 Å and 4 Mo at a mean 3.20 Å", "Voronoi_volume_A3": 13.3}, "guest_to_neighbours_A": {"Si": [2.47, 2.47, 2.58, 2.6, 2.62, 2.63, 2.64, 2.65, 2.66, 3.01], "Mo": [2.99, 3.06, 3.29, 3.54]}, "guest_Voronoi_volume_A3": 13.5, "largest_move_of_the_host_A": 0.15, "guest_Bader_charge_e": -0.06, "segregation_energy_eV": -0.38}}, {"form": "in place of Mo, 3.4 Å from the plane", "such_places_per_nm2": 1.41, "r²SCAN": {"site_without_the_guest": {"neighbours": "10 Si at a mean 2.62 Å and 4 Mo at a mean 3.23 Å", "Voronoi_volume_A3": 13.6}, "guest_to_neighbours_A": {"Si": [2.51, 2.52, 2.57, 2.58, 2.62, 2.64, 2.65, 2.66, 2.77, 2.94], "Mo": [3.07, 3.14, 3.22, 3.41]}, "guest_Voronoi_volume_A3": 13.7, "largest_move_of_the_host_A": 0.09, "guest_Bader_charge_e": -0.01, "segregation_energy_eV": -0.26}}, {"form": "in place of Mo, 3.5 Å from the plane (the tightest site)", "such_places_per_nm2": 1.41, "r²SCAN": {"site_without_the_guest": {"neighbours": "10 Si at a mean 2.60 Å and 4 Mo at a mean 3.16 Å", "Voronoi_volume_A3": 13.1}, "guest_to_neighbours_A": {"Si": [2.58, 2.6, 2.6, 2.6, 2.61, 2.62, 2.66, 2.66, 2.67, 2.68], "Mo": [3.05, 3.13, 3.17, 3.23]}, "guest_Voronoi_volume_A3": 13.5, "largest_move_of_the_host_A": 0.17, "guest_Bader_charge_e": -0.01, "segregation_energy_eV": -0.09}}], "lowest_form": {"segregation_energy_eV": {"r²SCAN": -2.15, "PBEsol": -1.84, "RPBE": -1.88}, "agreement": "The methods agree on the sign. In r²SCAN, PBEsol and RPBE the interface binds the guest. They span 0.31 eV, or 14% of the largest."}, "cohesion": {"method": "The cell is parted between its two materials by 13 Å of vacuum, with a dipole correction, and relaxed. The change in the work of separation is the guest's energy on the faces less that in its lowest form at the interface (Rice and Wang's measure), so a positive one strengthens it and a negative one embrittles it. This is ideal brittle parting, with no plasticity, and it matters only as far as the guest gathers there. r²SCAN relaxed 1 of the potential's forms on the faces. The two materials stay joined at the cell's second interface.", "lab_check": "This sort missed its lab check, of the sign of a guest's effect on adhesion. With the guest in the lowest form that counted on either face, r²SCAN (in some cases r²SCAN+rVV10) had the right sign in 12 of 13 cases where it lowers a measured adhesion, and in 6 of 11 where it raises one (3 of 11 before we found values on oxides' faces unsound, and stopped counting them). With the guest kept on the wire's face those were 9 of 13 and 9 of 11. Most of the measurements are loose, and a bare face can be far more reactive than a real one.", "doubts": ["Some of these results are doubtful; see the notes after them."], "with_the_guest_on_the_face_of_the_wire": {"form": "in place of Mo, 0.3 Å beneath the outermost plane of the face of MoSi2", "r²SCAN": {"site_without_the_guest": {"neighbours": "8 Si at a mean 2.59 Å and 2 Mo at a mean 3.15 Å"}, "guest_to_neighbours_A": {"Si": [2.4, 2.41, 2.64, 2.64, 2.64, 2.65, 2.66, 2.66], "Mo": [2.98, 2.98]}, "largest_move_of_the_host_A": 0.09, "guest_Bader_charge_e": -0.21, "change_in_work_function_eV": 0.3, "segregation_energy_eV": -3.03}, "change_in_work_of_separation_eV_per_guest": {"r²SCAN": -0.88, "PBEsol": -1.05, "RPBE": -0.82}, "at_this_coverage": {"r²SCAN": {"J_m2": -0.2, "percent_of_the_clean_work": -6.1}}, "agreement": "The methods agree on the sign. In r²SCAN, PBEsol and RPBE it lowers the work of this parting, which may not be the easiest. They span 0.23 eV, or 22% of the largest."}, "with_the_guest_on_the_face_of_the_other_material": "No form there counted, so there's no value, though that parting may be the easier one.", "notes_on_the_results": {"doubts": ["In r²SCAN, PBEsol and RPBE, on the faces, the cell without the guest is magnetic, and the guest can change its moments."]}}, "structure": {"about": "The lowest form at the interface, relaxed in r²SCAN, in Å, from the guest outwards. The interface is normal to z.", "cell": [[9.035, 0.0, 0.0], [4.496, 7.837, 0.0], [-0.496, 0.055, 24.047]], "atoms": "Cu 0.00 0.00 0.00; Si 1.14 0.67 -1.99; Si -1.13 -0.64 -2.03; Si -2.22 1.22 0.50; Si 0.01 -2.57 0.45; Si 2.29 1.26 0.48; Si -2.32 -1.34 0.24; Si -0.02 2.74 0.44; Si 2.41 -1.39 0.22; Mo -1.11 1.96 -1.90; Mo 1.13 -1.93 -1.95; Si 1.49 0.45 2.76; Si -1.58 0.50 2.77; C -0.05 -0.42 3.33; Si -0.03 -2.20 2.80; Si -1.12 -3.26 -1.92; Si 1.14 3.27 -1.90; Si -3.37 0.67 -1.96; Si 3.39 -0.63 -2.01; Si -0.06 2.97 2.80; Mo 0.00 0.03 -4.22; C 1.47 2.16 3.44; Mo 3.36 1.96 -1.96; Mo -3.36 -1.95 -2.00; C -1.56 2.18 3.50; C 2.97 -0.49 3.34; Mo 2.26 -3.89 0.28; Mo -4.51 0.01 0.11; Mo 2.27 3.90 0.25; C -3.04 -0.48 3.36; Si 2.91 -2.26 2.72; Si -3.01 -2.24 2.73; C -1.52 -3.06 3.44; C 1.45 -3.06 3.48; Si 0.02 -2.59 -4.22; Si -0.01 2.63 -4.19; Si -2.25 1.34 -4.21; Si 2.25 -1.29 -4.23; Si 2.27 1.34 -4.23; Si -2.27 -1.29 -4.25; Si 2.94 3.06 2.70; Si -4.46 -2.59 0.23; Si 4.48 0.37 2.63; Si 4.54 2.62 0.25; Si -0.04 -0.45 5.27; Si 1.46 2.14 5.30; Si -1.55 2.16 5.34; C 4.48 2.15 3.30; Si 2.97 -0.47 5.24; C -0.04 1.28 5.95; Si -3.04 -0.47 5.26; Mo 2.27 -3.90 -4.20; Mo -2.25 -3.90 -4.22; Mo 4.52 0.02 -4.23; C 1.47 -1.32 5.91; C -1.53 -1.33 5.92; Si -1.53 -3.07 5.31; Si 1.47 -3.08 5.33; C -4.56 -3.08 3.33; Si -1.12 -0.62 -6.49; Si 1.12 0.68 -6.49; Si 4.50 2.62 -4.21; Si -4.50 -2.59 -4.23; C 2.98 1.26 5.88; C -3.06 1.27 5.93; Si -5.64 -3.26 -1.96; Si 5.66 3.29 -1.92; Mo -1.14 1.99 -6.44; Mo 1.13 -1.93 -6.47; Si 4.48 2.15 5.23; C 1.45 3.89 5.91; C -1.55 3.89 5.96; Si 6.03 3.07 2.73; Si -1.13 -3.24 -6.48; Si 3.39 -0.62 -6.50; Si -3.41 0.67 -6.49; Si 1.14 3.31 -6.49; Mo -3.39 -1.93 -6.47; C -4.55 -1.34 5.88; Mo 3.38 1.99 -6.47; Si -4.55 -3.08 5.27; Si -0.05 1.27 7.84; Si 1.48 -1.33 7.79; Si -1.53 -1.34 7.81; C 4.47 3.87 5.93; Si 2.98 1.26 7.77; Si -3.05 1.27 7.83; C 1.47 0.40 8.43; C -1.55 0.38 8.50; Mo -0.01 0.04 -8.70; C -0.01 -2.21 8.44; Si 1.45 3.88 7.79; Si -1.55 3.87 7.84; C -0.04 3.01 8.49; Si -2.26 1.35 -8.68; Si -0.02 2.65 -8.69; Si -4.55 -1.35 7.77; Si -2.28 -1.30 -8.74; Si 2.27 1.34 -8.78; Si 0.02 -2.56 -8.80; Si 2.24 -1.27 -8.81; Si -5.65 -3.24 -6.48; C -3.04 -2.22 8.39; Si 5.64 3.30 -6.48; C 2.98 -2.22 8.43; C 2.96 3.00 8.39; C 4.48 0.39 8.43; Mo -2.25 -3.88 -8.70; Mo 2.26 -3.88 -8.70; Si 4.47 3.88 7.81; Mo 4.50 0.04 -8.73; Si 4.47 2.65 -8.74; Si -4.51 -2.55 -8.78; Si 1.49 0.41 10.31; Si -1.55 0.39 10.43; Si 0.01 -2.21 10.33; C 5.96 3.01 8.49; Si -0.04 3.00 10.40; Si -3.04 -2.23 10.26; Si 3.01 -2.22 10.30; Si -1.18 -0.61 -10.91; C 0.01 -0.48 11.06; Mo -1.14 2.02 -10.82; Si 2.97 3.00 10.26; Si 1.06 0.69 -11.05; Mo 1.13 -1.90 -10.97; Si 4.47 0.38 10.31; C 2.97 -0.49 10.88; C 1.51 2.14 10.98; C -1.55 2.12 10.98; C -1.51 -3.09 10.81; C -3.09 -0.54 10.99; Si 1.13 3.33 -10.89; Si -3.38 0.72 -10.93; C 1.51 -3.06 11.05; Mo -3.39 -1.92 -11.01; Mo 3.36 2.03 -11.01; Si 3.40 -0.59 -11.28; Si -1.10 -3.19 -11.35; C 4.41 2.11 10.99; C -4.51 -3.06 10.98; Si 5.98 2.99 10.42; Si 5.59 3.28 -10.91; Si -5.69 -3.25 -11.06"}, "run_times": ["relaxations with the learned potential PET-MAD, which propose the guest's sites, 3 runs (81 to 144 atoms): 52 to 282 s each on 16 vCPUs (AMD EPYC).", "r²SCAN relaxation, 16 runs (81 to 144 atoms): 65 to 697 s each on 8 vCPUs (AMD EPYC, AMD EPYC 9755, Intel Xeon).", "r²SCAN single point, with a search for lower electronic states, in the DFT code, 4 runs (81 atoms): 231 to 467 s each on 8 vCPUs (AMD EPYC, Intel Xeon).", "PBEsol stresses of the perfect crystal, for its lattice, in the DFT code (3 atoms): 20 s on 16 vCPUs (AMD EPYC).", "PBEsol single point, with a search for lower electronic states, in the DFT code, 4 runs (81 atoms): 82 to 183 s each on 8 vCPUs (AMD EPYC).", "RPBE stresses of the perfect crystal, for its lattice, in the DFT code (3 atoms): 19 s on 16 vCPUs (AMD EPYC).", "RPBE single point, with a search for lower electronic states, in the DFT code, 4 runs (81 atoms): 97 to 209 s each on 8 vCPUs (AMD EPYC, Intel Xeon).", "r²SCAN single point, with a search for lower electronic states, in the DFT code, 9 runs (144 atoms): 345 to 1,187 s each on 16 vCPUs (AMD EPYC, Intel Xeon).", "PBEsol single point, with a search for lower electronic states, in the DFT code, 3 runs (144 atoms): 146 to 427 s each on 16 vCPUs (AMD EPYC).", "RPBE single point, with a search for lower electronic states, in the DFT code, 3 runs (144 atoms): 152 to 666 s each on 16 vCPUs (AMD EPYC, Intel Xeon).", "r²SCAN single point, with a search for lower electronic states, in the DFT code (144 atoms): 88 s on one H200.", "PBEsol single point, with a search for lower electronic states, in the DFT code (144 atoms): 44 s on one H200.", "RPBE single point, with a search for lower electronic states, in the DFT code (144 atoms): 50 s on one H200.", "rev-vdW-DF2 stresses of the perfect crystal, for its lattice, in the DFT code (3 atoms): 36 s on 16 vCPUs (Intel Xeon).", "rev-vdW-DF2 single point, with a search for lower electronic states, in the DFT code, 2 runs (81 atoms): 104 to 126 s each on 8 vCPUs (AMD EPYC).", "r²SCAN relaxation (432 atoms): 20 s on one H100.", "r²SCAN single point, with a search for lower electronic states, in the DFT code, 2 runs (432 atoms): 64 to 69 s each on one H100.", "PBEsol single point, with a search for lower electronic states, in the DFT code, 2 runs (432 atoms): 31 to 38 s each on one H100.", "RPBE single point, with a search for lower electronic states, in the DFT code, 2 runs (432 atoms): 32 to 33 s each on one H100.", "rev-vdW-DF2 single point, with a search for lower electronic states, in the DFT code, 2 runs (432 atoms): 35 to 36 s each on one H100."]}